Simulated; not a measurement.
{"formula": "SnGe3Se4", "space_group": "Pm", "property": "effective masses", "method": {"name": "r²SCAN+rVV10 without spin–orbit coupling or phonons, as the bare bands' conductivity masses, averaged over each edge's carriers at 300 K", "program": "The DFT code and BoltzTraP2 26.3.1", "known_error": "In our tests against HSE06 with spin–orbit coupling, r²SCAN's mean masses were 8% off for the electrons of 12 semiconductors and 13% off for the holes of nine, which were mostly too light."}, "notes": ["The layers lie in the ab plane.", "A carrier's mass is the harmonic mean over directions.", "The distance to the next band is the least at one k-point, among the states within 0.1 eV of the edge.", "Spin–orbit coupling on its heavy atoms can change the masses markedly.", "Coordinates of k are in the reciprocal axes of the conventional cell."], "caution": "The crystal's structure or ground state is in some doubt; see the notes after the results.", "structure": {"cell": {"a": 4.566, "b": 3.876, "c": 11.079, "beta": 90.21}, "sites": [["Sn", "1a", 0, 0, 0], ["Ge", "1a", 0.2715, 0, 0.5082], ["Ge", "1b", 0.5188, 0.5, 0.265], ["Ge", "1b", 0.7759, 0.5, 0.757], ["Se", "1a", 0.4085, 0, 0.7345], ["Se", "1a", 0.8878, 0, 0.2455], ["Se", "1b", 0.4122, 0.5, 0.0387], ["Se", "1b", 0.9045, 0.5, 0.5341]], "relaxed_in": "r²SCAN+rVV10", "starting_structure": "a calculated one from the Open Quantum Materials Database"}, "values": {"electron_mass_mₑ": 0.45, "electron_masses_by_direction_mₑ": {"at 9° from the normal to the ab plane": 0.29, "at 9° from a": 0.47, "along b": 0.99}, "electron_mass_within_layers_mₑ": 0.63, "electron_density_of_states_mass_mₑ": 1.4, "effective_density_of_conduction_states_at_300_K_per_cm3": 4.1e+19, "conduction_bottom_at": "near k = (0.1, 0.5, −0.01)", "distance_to_the_next_conduction_band_eV": 0.22, "hole_mass_mₑ": 0.48, "hole_masses_by_direction_mₑ": {"at 18° from the normal to the bc plane": 0.29, "along b": 0.42, "at 18° from c": 1.9}, "hole_mass_within_layers_mₑ": 0.36, "hole_density_of_states_mass_mₑ": 1.0, "effective_density_of_valence_states_at_300_K_per_cm3": 2.7e+19, "valence_top_at": "near k = (0.4, 0, −0.33)", "distance_to_the_next_valence_band_eV": 0.3}, "ground_state": {"method": "r²SCAN+rVV10", "program": "dft", "energy_above_hull_meV_per_atom": 30, "magnetic_order": "none"}, "notes_on_the_results": {"notes": ["The conduction band comes within 0.02 eV of its bottom at a point near k = (0, 0.38, 0) too.", "The remaining notes are on the crystal's structure and ground state.", "At its size, the gap in r²SCAN+rVV10 is typically 20 to 40% too narrow, by our tests, and can be under half the real one."]}, "run_times": {"this_property": ["r²SCAN+rVV10 single point with band energies, 2 runs (8 atoms, 50 k-points): 12 s (bands at 2 k-points) and 16 s (bands at 80 k-points) on 4 vCPUs (AMD EPYC).", "r²SCAN+rVV10 single point with band energies, 4 runs (8 atoms, 50 k-points): from 16 s (bands at 284 k-points) to 25 s (bands at 264 k-points) on 16 vCPUs, summing to 80 s.", "BoltzTraP2, band interpolation and Boltzmann transport (8 atoms, 4 bands, 592 irreducible k-points): 9 s on 4 vCPUs (AMD EPYC).", "Together these used 24 vCPU-minutes."]}}